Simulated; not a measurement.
{"formula": "CuInHfS4", "space_group": "Imma", "property": "spin–orbit splittings at the band edges", "method": {"name": "r²SCAN with spin–orbit coupling", "program": "dft", "known_error": "In our tests on 11 semiconductors with no atom heavier than tellurium, r²SCAN's split-off energies were typically 5% under the measured ones (in Carrier and Wei, arXiv:cond-mat/0403409), while its gaps are usually too narrow, and its spin splittings have had only one test against measurement (Sakano et al., arXiv:1205.3005)."}, "notes": ["The bands, and so the gap, were made self-consistent with spin–orbit coupling, with no atom moved.", "The crystal has an inversion, which with time reversal keeps every level twofold, so no band's spins are split.", "The remaining notes are on the crystal's structure and ground state.", "r²SCAN puts Cu's and Ag's filled d levels too high, so such a compound's gap is typically 0.6 to 1.1 eV too narrow, and can close."], "values": {"r²SCAN_gap_without_the_coupling_eV": 0.54, "r²SCAN_gap_with_the_coupling_eV": 0.54, "valence_top_at": "Γ", "conduction_bottom_at": "Γ", "valence_spin_splitting_meV": 0, "valence_spin_splitting_coefficient_α_eV_Å": 0, "conduction_spin_splitting_meV": 0, "conduction_spin_splitting_coefficient_α_eV_Å": 0}, "structure": {"cell": {"a": 7.321, "b": 7.398, "c": 10.643}, "sites": [["Cu", "4e", 0, 0.25, 0.6203], ["In", "4a", 0, 0, 0], ["Hf", "4c", 0.25, 0.25, 0.25], ["S", "8h", 0, 0.0093, 0.2546], ["S", "8i", 0.2469, 0.25, 0.0085]], "relaxed_in": "r²SCAN", "starting_structure": "a calculated one from the Alexandria database"}, "ground_state": {"method": "r²SCAN", "program": "dft", "energy_above_hull_meV_per_atom": 26, "magnetic_order": "none"}, "notes_on_the_results": {"notes": ["Without the coupling, neither edge is a threefold level that lies clear of the other bands, so no split-off energy is given."]}, "run_times": {"this_property": ["r²SCAN+SOC single point with band energies (14 atoms, 72 k-points, with a search for the band edges over many further k-points): 20 s on 16 vCPUs (AMD EPYC)."]}}